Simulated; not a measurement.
{"formula": "ScCoSb", "space_group": "F-43m", "property": "orbital make-up of the electronic states", "method": {"name": "r²SCAN, with Löwdin's projections of the states", "program": "our DFT code", "known_error": "In our tests on 61 crystals, our DFT code and VASP agreed within 0.05 eV on a centre and 1 point on a share nine times in ten, but another choice of orbitals often changes a share by 10 to 60% of itself, and typically moves a centre by 0.1 eV, or by 0.3 for an early metal's d and 0.7 for a metal's p."}, "notes": ["Our DFT code projects the states on free atoms' orbitals, made orthogonal by Löwdin's method, and our own script averages over energy, so counts and shares are approximate.", "A shell's centre is the mean energy of the middle 80% of its filled states, over all its element's atoms, and its marks are the means around their 10% and 90% points. Its count includes its share of the bonds, so a formally empty shell has one too.", "Energies are from the Fermi level, and states are counted down to −12 eV, or −17 for Sc 3d, Sb 5s and Sb 5p. A shell may have gaps between its marks, so its centre is a mean and needn't be a level. Weight in a distant band can pull a mark far out, and the centre too.", "Densities of states are of both spins, and are converged to about 5%, except beside narrow peaks and in dips. Those at the Fermi level are averaged over about 0.1 eV, so beside a steep edge they take in its tail.", "The rest of the states lies in shells that aren't named, such as most elements' outer s, or in no orbital, as between the atoms. Most metals' empty p shells aren't projected on, so their neighbours' counts and shares take in part of that weight.", "The d shell of Sc is wide enough to take in part of the neighbours' states, so its weight in the filled states and at the Fermi level can be too high.", "These states are calculated without spin–orbit coupling, which would split Sb 5p.", "The remaining notes are on the crystal's structure and ground state.", "r²SCAN puts the magnetic metals Cr, Fe and Co too low in energy beside many of their compounds, so one that has been made can seem unstable, most of all where that element is among its competing phases.", "r²SCAN can give a metal moments that are too large, or that the real one lacks, and can choose the wrong order."], "caution": "The crystal's structure or ground state is in some doubt; see the notes after the results.", "structure": {"cell": {"a": 6.1}, "sites": [["Sc", "4a", 0, 0, 0], ["Co", "4c", 0.25, 0.25, 0.25], ["Sb", "4b", 0.5, 0.5, 0.5]], "relaxed_in": "r²SCAN", "starting_structure": "a calculated one from the Open Quantum Materials Database"}, "values": {"filled_shells": {"Sc 3d": {"electrons_per_atom": 1.9, "centre_eV": -1.83, "lower_mark_eV": -5.8, "upper_mark_eV": -0.3}, "Co 3d": {"electrons_per_atom": 8.0, "centre_eV": -1.49, "lower_mark_eV": -3.1, "upper_mark_eV": -0.4}, "Sb 5s": {"electrons_per_atom": 1.6, "centre_eV": -9.89, "lower_mark_eV": -10.6, "upper_mark_eV": -7.6}, "Sb 5p": {"electrons_per_atom": 3.9, "centre_eV": -3.33, "lower_mark_eV": -5.0, "upper_mark_eV": -1.1}}, "states_at_the_fermi_level_per_eV_per_atom": 1.05, "mean_states_per_eV_per_atom_in_ranges_from_the_fermi_level": {"−1.5 to 0 eV": 1.36, "−0.3 to 0 eV": 0.95, "0 to 0.3 eV": 0.94, "0 to 1.5 eV": 0.26}, "shares_at_the_fermi_level_percent": {"Co 3d": 55, "Sc 3d": 24, "Sb 5p": 12, "Sb 5s": 1, "the rest": 8}, "states_at_the_fermi_level_per_eV_per_atom_of_its_element": {"Sc 3d": 0.77, "Co 3d": 1.74, "Sb 5s": 0.019, "Sb 5p": 0.38}}, "ground_state": {"method": "r²SCAN", "program": "our DFT code", "energy_above_hull_meV_per_atom": 129, "magnetic_order": "antiferromagnetic"}, "notes_on_the_results": {"notes": ["Within 1.5 eV of the Fermi level the density of states, per eV and atom and averaged over about 0.1 eV, is highest (2.13) at −1.00 eV. It stays above half of that from −1.93 to −0.28 eV, which reaches beyond those 1.5 eV. Unaveraged, it is under 0.002, as in a gap or a very light band, from about +0.53 to +1.08 eV.", "The remaining notes are on the crystal's structure and ground state.", "Another structure of this formula, one built by analogy with a form of ScCoP, in space group Pnma, lies 31 meV per atom below the crystal."]}, "run_times": {"this_property": ["Our DFT code, r²SCAN single point with density of states (6 atoms, 384 k-points, 2,475-point k-mesh for the density of states, spin-polarised): 52 s on 16 vCPUs (AMD EPYC)."]}}